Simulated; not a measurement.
{"formula": "NbNiRhZn", "space_group": "I-4m2", "property": "Bader charges", "method": {"name": "r²SCAN, with Bader's analysis of the density", "program": "our DFT code", "known_error": "In our tests on over 100 crystals, our DFT code's and VASP's mean charges of an element differed by 0.01 e in the median, and by about 0.3 e at most, in perchlorates, where our DFT code's match a calculation with all the electrons."}, "notes": ["A Bader charge is not an oxidation state: in a salt it's usually smaller, and in an alloy it also counts how the atoms share the space.", "Our own script averages the atoms' charges, and gives any maximum of the density on a bond between two like atoms of a non-metal or metalloid to those atoms.", "Electrons between the atoms, as in an electride, count as an atom's unless the density has a maximum there."], "values": {"mean_charges_e": {"Nb": 1.27, "Ni": -0.39, "Rh": -0.94, "Zn": 0.06}, "mean_basin_volumes_Å3": {"Nb": 13.0, "Ni": 12.8, "Rh": 17.3, "Zn": 11.9}}, "structure": {"cell": {"a": 3.884, "c": 7.281}, "sites": [["Nb", "2a", 0, 0, 0], ["Ni", "2c", 0, 0.5, 0.25], ["Rh", "2d", 0, 0.5, 0.75], ["Zn", "2b", 0, 0, 0.5]], "relaxed_in": "r²SCAN", "starting_structure": "a calculated one from the Alexandria database"}, "ground_state": {"method": "r²SCAN", "program": "our DFT code", "energy_above_hull_meV_per_atom": 30, "magnetic_order": "none"}, "run_times": {"this_property": ["Our DFT code, r²SCAN single point with Bader charges (4 atoms, 3,888 k-points): 35 s on 4 vCPUs (AMD EPYC)."]}}